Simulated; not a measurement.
{"formula": "Ho2Au2In", "space_group": "P4/mbm", "property": "relaxed structure and formation energy", "method": {"name": "r²SCAN", "program": "our DFT code", "known_error": "On compounds of trivalent lanthanides with 4f in the core in our tests, it missed measured volumes by 1.5% and five formation enthalpies by 0.1 eV per atom on average. Its competing phases and elements may have used one too. Put on one zero, their energies agreed within 0.13 meV per atom in nine of ten, but about one magnetic run in fifty ended in another state."}, "notes": ["A learned potential took the relaxation's first steps, and DFT finished it. No distortion of lower symmetry was looked for, except any that an order of spins or orbitals brings, so the crystal may be unstable against one.", "The values with spin–orbit coupling rest on a further run, with no atom moved. All the others leave it out. The coupling's change in the states at the Fermi level is from a coarse mesh of k-points, which in our tests left it up to 0.06 per eV per atom off.", "The hull is built from a list of measured and predicted phases of these elements, in the same method. Most of those were relaxed by a learned potential and then loosely by DFT, which in a few left the potential's cell as it was.", "The states at the Fermi level are averaged over about 0.1 eV.", "The formation energy is relative to hcp Ho (taken without spin, though weak 5d moments would lower it by about 20 meV per atom), fcc Au and tetragonal In.", "Our list of phases has no other structure of this formula, so none was compared.", "Ho is calculated as trivalent, with its 4f electrons held in the core, so their moment and levels are left out. Its PAW file is pslibrary's, regenerated with an added f projector that was set by agreement with VASP.", "Holding 4f in the core leaves false steps in formation energy from one lanthanide to the next. The energy above the hull mostly cancels these steps. A frozen 4f shell overstates the lanthanides' contraction. In our r²SCAN tests against measured cells, insulators' volumes were typically 2% too large with Pr or Nd and 1 to 2% too small with Dy to Tm, against 0.5% too large with Y, La or Lu.", "Its values with spin–orbit coupling are our DFT code's without it, plus the changes that VASP finds in r²SCAN, since our DFT code can't add it with our PAW files that hold 4f electrons in the core."], "structure": {"cell": {"a": 7.884, "c": 3.678}, "sites": [["Ho", "4g", 0.1688, 0.6688, 0], ["Au", "4h", 0.3711, 0.8711, 0.5], ["In", "2b", 0, 0, 0.5]], "relaxed_in": "r²SCAN", "before_relaxation": {"source": "a calculated one from the Materials Project", "space_group": "P4/mbm", "cell": {"a": 7.867, "c": 3.706}, "sites": [["Ho", "4g", 0.1699, 0.6699, 0], ["Au", "4h", 0.3714, 0.8714, 0.5], ["In", "2b", 0, 0, 0.5]]}}, "values": {"formation_energy_eV_per_atom": -0.936, "energy_above_hull_meV_per_atom": 0, "band_gap_eV": 0.0, "states_at_fermi_level_per_eV_per_atom": 0.58, "unenhanced_sommerfeld_coefficient_mJ_per_K2_per_mol_of_atoms": 1.38, "density_g_per_cm3": 12.18, "volume_Å3_per_atom": 22.86, "magnetic_order_without_4f_moments": "none", "formation_energy_with_spin_orbit_eV_per_atom": -0.94, "band_gap_with_spin_orbit_eV": 0.0, "states_at_fermi_level_with_spin_orbit_per_eV_per_atom": 0.61, "dimensions_of_bonding": 3, "is_polar": false, "nearest_neighbours_Å": {"Au–Au": 2.88, "Ho–Au": 2.91, "Au–In": 3.1}, "neighbours": {"Ho": "6 Au (2 at 2.91 and 4 at 3.00 Å), 4 In at 3.46 Å and 3 Ho (2 at 3.68 and 1 at 3.76 Å)", "Au": "1 Au at 2.88 Å, 6 Ho (2 at 2.91 and 4 at 3.00 Å) and 2 In at 3.10 Å", "In": "4 Au at 3.10 Å, 8 Ho at 3.46 Å and 2 In at 3.68 Å"}, "lowest_mixture_of_other_formulas": [{"formula": "HoAuIn", "space_group": "P-62m", "share_of_atoms": 0.6, "formation_energy_eV_per_atom": -0.873, "structure_is_from": "the Materials Project"}, {"formula": "HoAu", "space_group": "Cmcm", "share_of_atoms": 0.4, "formation_energy_eV_per_atom": -0.996, "structure_is_from": "the Materials Project"}], "energy_above_that_mixture_meV_per_atom": -13}, "notes_on_the_results": {"notes": ["The relaxed crystal is itself among the listed phases, one from the Materials Project, and the Materials Project or the COD lists a sample in its space group.", "No lower state came from starting with parallel or opposed spins."]}, "run_times": {"relaxation_and_ground_state": ["Our DFT code, r²SCAN single point, 9 runs (10 atoms): from 9 s (160 k-points, light settings) to 35 s (160 k-points, spin-polarised, light settings) on 4 vCPUs (AMD EPYC), summing to 2.6 min.", "Our DFT code, r²SCAN single point, 3 runs (20 atoms, 96 k-points, spin-polarised, light settings): 13 to 22 s each on 16 vCPUs (AMD EPYC), summing to 49 s.", "Our DFT code, r²SCAN relaxation (10 atoms, 160 k-points, 5 steps): 23 s on 4 vCPUs (AMD EPYC).", "Our DFT code, r²SCAN relaxation (10 atoms, 400 k-points, 5 steps): 12 s on 16 vCPUs (AMD EPYC).", "Our DFT code, r²SCAN single point with band energies (10 atoms, 192 k-points, bands at 118 k-points): 11 s on 16 vCPUs (AMD EPYC)."]}}